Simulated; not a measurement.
{"formula": "CuGaSnSe4", "space_group": "I-4", "property": "lattice thermal conductivity", "of": {"temperature_K": 300}, "method": {"name": "the phonons' Boltzmann equation with three-phonon, four-phonon and isotope scattering, and wave-like tunnelling between branches, on forces from r²SCAN+rVV10", "program": "The DFT code, phono3py 4.13 and FourPhonon 1.3, with our own scripts for the force constants", "known_error": "In our test of r²SCAN near 300 K on 44 crystals that are bonded in three dimensions, it lay typically 13% above single crystals' measured values and 50% above polycrystals', and one in ten was off by a factor of 2."}, "notes": ["The crystal is taken as perfectly ordered, and any mixing of its elements on one kind of site, as in a solid solution, would usually lower the conductivity, and greatly if their masses differ widely.", "The conductivity is a mean over directions, for the perfect lattice as it is at 0 K, whether or not that survives to this temperature.", "The force constants were fitted to the forces in 206 randomly displaced supercells, with Born charges found by perturbation theory with r²SCAN.", "The strongest bonds set the cubic forces' share, which says little of a loosely held atom.", "The carriers' medians are weighted by the heat that each mode carries, and that of the free path needn't be the product of the other two. These medians follow whichever modes still carry the heat, so more scattering can raise them.", "Branches are counted from the lowest at each wavevector.", "The phonons' mesh has 1,210 wavevectors, and a listed mode's share of the heat is that of all its equivalent wavevectors together. The modes nearest Γ also stand for the longer waves that the mesh misses, so their shares, and those of the lowest frequencies, depend on the mesh.", "Tunnelling between branches is in the conductivity, and is left out of the shares of the heat and of the medians.", "The grains' walls are taken to scatter every phonon. The values by axis within one grain include tunnelling.", "Wavevectors q are in the reciprocal axes of the conventional cell.", "The values leave out spin–orbit coupling.", "The remaining notes are on the crystal's structure and ground state.", "r²SCAN+rVV10 puts Cu's and Ag's filled d levels too high, so such a compound's gap is typically 0.6 to 1.1 eV too narrow, and can close."], "values": {"conductivity_W_per_m_K": 5.3, "conductivity_by_axis_W_per_m_K": {"a": 5.0, "b": 5.0, "c": 5.8}, "isotopically_pure_conductivity_W_per_m_K": 5.4, "conductivity_in_100_nm_grains_W_per_m_K": 2.8, "conductivity_by_axis_within_one_100_nm_grain_W_per_m_K": {"a": 2.7, "b": 2.7, "c": 3.0}, "frequency_below_which_heat_is_carried_in_100_nm_grains_cm-1": {"50%": 43, "90%": 73}, "percent_of_heat_by_the_lowest_three_branches_in_100_nm_grains": 83, "lattice_thermal_diffusivity_mm2_per_s": 3.3, "isochoric_heat_capacity_MJ_per_m3_K": 1.6, "heat_carriers": {"median_free_path_nm": 82, "median_speed_km_per_s": 1.9, "median_lifetime_ps": 40, "percent_of_heat_capacity_that_carries_half_the_heat": 1.1}, "frequency_below_which_heat_is_carried_cm-1": {"50%": 36, "90%": 62}, "percent_of_heat_by_frequency_cm-1": {"0 to 20": 19, "20 to 30": 17, "30 to 40": 24, "40 to 50": 20, "50 to 60": 9, "60 to 70": 5, "70 to 80": 3, "over 80": 4}, "percent_of_heat_by_branch": {"1": 34, "2": 31, "3": 26, "4": 2, "5": 2, "6": 1, "7 to 21": 4}, "modes_that_carry_the_most_heat": [{"branch": 3, "at": "q = (1/11, 0, 1/5)", "equivalent_wavevectors": 8, "frequency_cm-1": 30, "speed_km_per_s": 3.5, "lifetime_ps": 60, "percent_of_heat": 3.6}, {"branch": 3, "at": "q = (1/11, 0, 0)", "equivalent_wavevectors": 4, "frequency_cm-1": 18, "speed_km_per_s": 3.3, "lifetime_ps": 110, "percent_of_heat": 3.2}, {"branch": 2, "at": "q = (1/11, 0, 0)", "equivalent_wavevectors": 4, "frequency_cm-1": 14, "speed_km_per_s": 2.4, "lifetime_ps": 180, "percent_of_heat": 2.8}, {"branch": 1, "at": "q = (1/11, 0, 1/5)", "equivalent_wavevectors": 8, "frequency_cm-1": 13, "speed_km_per_s": 1.6, "lifetime_ps": 210, "percent_of_heat": 2.6}, {"branch": 3, "at": "q = (0, 0, 1/5)", "equivalent_wavevectors": 2, "frequency_cm-1": 21, "speed_km_per_s": 3.4, "lifetime_ps": 140, "percent_of_heat": 2.6}, {"branch": 1, "at": "q = (1/11, 0, 0)", "equivalent_wavevectors": 4, "frequency_cm-1": 12, "speed_km_per_s": 2.3, "lifetime_ps": 160, "percent_of_heat": 2.3}, {"branch": 2, "at": "q = (1/11, 0, 1/5)", "equivalent_wavevectors": 8, "frequency_cm-1": 20, "speed_km_per_s": 2.4, "lifetime_ps": 75, "percent_of_heat": 2.1}, {"branch": 3, "at": "q = (1/11, 1/11, 1/5)", "equivalent_wavevectors": 8, "frequency_cm-1": 38, "speed_km_per_s": 3.5, "lifetime_ps": 40, "percent_of_heat": 2.1}], "heat_capacity_weighted_anharmonic_linewidth_percent_of_frequency": 1.2, "cubic_forces_at_classical_thermal_displacements_percent_of_harmonic": 20, "four_phonon_percent_of_heat_carrying_phonons_scattering": 10, "tunnelling_percent_of_conductivity": 1}, "structure": {"cell": {"a": 5.562, "c": 11.108}, "sites": [["Cu", "2a", 0, 0, 0], ["Ga", "2b", 0, 0, 0.5], ["Sn", "2c", 0, 0.5, 0.25], ["Se", "8g", 0.2249, 0.2737, 0.8746]], "relaxed_in": "r²SCAN+rVV10", "starting_structure": "a calculated one from the Materials Project"}, "ground_state": {"method": "r²SCAN+rVV10", "program": "dft", "energy_above_hull_meV_per_atom": 12, "magnetic_order": "none"}, "notes_on_the_results": {"notes": ["The conductivity would be 12% higher without four-phonon scattering, and unchanged in the relaxation-time approximation.", "Our own correction for the longest sound waves, which phono3py's mesh samples poorly, gives 12% of the conductivity.", "By the fitted force constants, the lowest optical mode at Γ is 69 cm⁻¹, moving the atoms mostly perpendicular to c, with 49% of its kinetic energy on Se, 33% on Cu and 17% on Sn; and the lowest mode of the waves that double the cell, at q = (1/2, 1/2, 0), is 42 cm⁻¹, with 48% of its kinetic energy on Se, 30% on Sn, 12% on Cu and 10% on Ga. A mode can be low because its atoms are heavy, so these shares needn't show which atom is held most loosely.", "A separate calculation of its harmonic spectrum, by frozen waves, found no imaginary mode at its own wavevectors."]}, "run_times": {"this_property": ["Drawing of randomly displaced supercells: 1 s on 4 vCPUs (AMD EPYC).", "r²SCAN+rVV10 single point, 184 runs: from 8 s (21 atoms, 18 k-points) to 26 s (35 atoms, 24 k-points) on 16 vCPUs, summing to 39 min.", "r²SCAN+rVV10 single point, 26 runs: from 15 s (21 atoms, 9 k-points) to 27 s (28 atoms, 9 k-points) on 4 vCPUs (AMD EPYC), summing to 9.0 min.", "r²SCAN DFPT permittivity and Born charges with their ground state (7 atoms, 245 k-points, 980-point k-mesh for the density and further k-points of its own for the field's response): 62 s on 16 vCPUs (AMD EPYC).", "phono3py and FourPhonon, phonon Boltzmann transport with three-phonon scattering and randomly sampled four-phonon processes, after a fit of force constants to given forces (7 atoms, 1,210 three-phonon q-points): 4.7 min on 16 vCPUs (AMD EPYC).", "Together these used 13 vCPU-hours."]}}